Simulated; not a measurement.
{"formula": "Ba3Cu4Zn2", "space_group": "C2/m", "property": "orbital make-up of the electronic states", "method": {"name": "r²SCAN, with Löwdin's projections of the states", "program": "our DFT code", "known_error": "In our tests on 61 crystals, our DFT code and VASP agreed within 0.05 eV on a centre and 1 point on a share nine times in ten, but another choice of orbitals often changes a share by 10 to 60% of itself, and typically moves a centre by 0.1 eV, or by 0.3 for an early metal's d and 0.7 for a metal's p."}, "notes": ["Our DFT code projects the states on free atoms' orbitals, made orthogonal by Löwdin's method, and our own script averages over energy, so counts and shares are approximate.", "A shell's centre is the mean energy of the middle 80% of its filled states, over all its element's atoms, and its marks are the means around their 10% and 90% points. Its count includes its share of the bonds, so a formally empty shell has one too.", "In our tests against measurement (in arXiv:1505.05245 and arXiv:2007.11150), r²SCAN put the d states of Zn and Cd 1.6 to 3.2 eV too high.", "Energies are from the Fermi level, and states are counted down to −12 eV, or −17 for Ba 5p and Zn 3d. A shell may have gaps between its marks, so its centre is a mean and needn't be a level. Weight in a distant band can pull a mark far out, and the centre too.", "Densities of states are of both spins, and are converged to about 5%, except beside narrow peaks and in dips. Those at the Fermi level are averaged over about 0.1 eV, so beside a steep edge they take in its tail.", "The empty d shell of Ba is projected on for the shares, and not for the counts.", "The d shell of Ba is wide enough to take in part of the neighbours' states, so its weight at the Fermi level can be too high.", "These states are calculated without spin–orbit coupling, which would split Ba 5p."], "caution": "Some of these results are doubtful; see the notes after them.", "values": {"filled_shells": {"Ba 5p": {"electrons_per_atom": 6.0, "centre_eV": -14.18, "lower_mark_eV": -14.5, "upper_mark_eV": -13.9}, "Cu 3d": {"electrons_per_atom": 9.8, "centre_eV": -2.97, "lower_mark_eV": -3.7, "upper_mark_eV": -2.4}, "Zn 3d": {"electrons_per_atom": 10.0, "centre_eV": -7.31, "lower_mark_eV": -7.5, "upper_mark_eV": -7.2}}, "states_at_the_fermi_level_per_eV_per_atom": 0.59, "mean_states_per_eV_per_atom_in_ranges_from_the_fermi_level": {"−1.5 to 0 eV": 0.46, "−0.3 to 0 eV": 0.67, "0 to 0.3 eV": 0.55, "0 to 1.5 eV": 0.71}, "shares_at_the_fermi_level_percent": {"Ba 5d": 52, "Cu 3d": 6, "the rest": 42}, "states_at_the_fermi_level_per_eV_per_atom_of_its_element": {"Ba 5d": 0.92, "Cu 3d": 0.083, "Zn 3d": 0.008}}, "structure": {"cell": {"a": 11.455, "b": 4.31, "c": 9.388, "beta": 99.72}, "sites": [["Ba", "2a", 0, 0, 0], ["Ba", "4i", 0.3888, 0, 0.6157], ["Cu", "4i", 0.1239, 0, 0.691], ["Cu", "4i", 0.2598, 0, 0.9298], ["Zn", "4i", 0.3057, 0, 0.2027]], "relaxed_in": "r²SCAN", "starting_structure": "a calculated one from the Alexandria database"}, "ground_state": {"method": "r²SCAN", "program": "our DFT code", "energy_above_hull_meV_per_atom": 35, "magnetic_order": "none"}, "notes_on_the_results": {"notes": ["Within 1.5 eV of the Fermi level the density of states, per eV and atom and averaged over about 0.1 eV, is highest (0.87) at +0.90 eV. Within 1.5 eV of the Fermi level it is lowest (0.36) at −0.55 eV.", "The rest of the states lies in shells that aren't named, such as most elements' outer s, or in no orbital, as between the atoms. At the Fermi level it is so large that the named shells are a poor description. Most metals' empty p shells aren't projected on, so their neighbours' counts and shares take in part of that weight."]}, "run_times": {"this_property": ["Our DFT code, r²SCAN single point with density of states, 2 runs (9 atoms, 324 k-points, 1,792-point k-mesh for the density of states): 55 s each on 16 vCPUs (AMD EPYC).", "Of these, the runs added for the analysis of the shells (methods run: r²SCAN) used 15 vCPU-minutes.", "Of these, the runs added for the analysis of the Fermi level (methods run: r²SCAN) used 15 vCPU-minutes.", "A calculation may also rest on runs that weren't added for it."]}}